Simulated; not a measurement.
{"formula": "CoNb2O6", "space_group": "Pbcn", "property": "the electronic and static permittivities, Born charges and optical vibrations at Γ", "method": {"name": "the dielectric response, starting from the crystal as relaxed in PBE+U (U = 3.32 eV on Co)", "program": "our DFT code", "run_in": "PBE+U", "as_run": ["Our DFT code calculated the response to a field and the vibrations at Γ by perturbation theory in PBE+U, for the relaxed crystal, in its magnetic order."], "by_quantity": ["birefringence: PBE+U, of the electrons alone, at long wavelengths; in size", "refractive index: PBE+U, of the electrons alone, at long wavelengths"], "in_general": "Perturbation theory gives the electronic permittivity and, except in most magnets, the Born charges. Where it can't take the ground state's functional, another stands in. Harmonic vibrations give the ions' part. Against measurements, r²SCAN's electronic permittivity was typically 5% off (HSE06's 2%), at worst 31% high or 66% low, and the top frequency 3%. Across 120 crystals, r²SCAN's static permittivity was typically 4% off below 20, and 21% above. Our DFT code gives the electrons' response and force constants. A repeat uses VASP. Our own scripts take slopes where runs give only forces or Berry phases, impose symmetry and sum rules, find the modes, and apply Gonze and Lee's formulas."}, "notes": ["Our DFT code calculated the response to a field and the vibrations at Γ by perturbation theory in PBE+U, for the relaxed crystal, in its magnetic order."], "values": {"electronic_permittivity": 5.75, "static_permittivity": 28.1, "refractive_index": 2.398, "birefringence": 0.143, "lowest_optical_vibration_at_Γ_in_cm⁻¹": 66, "highest_vibration_at_Γ_without_the_longitudinal_shift_in_cm⁻¹": 840, "highest_vibration_at_Γ_with_the_longitudinal_shift_in_cm⁻¹": 840}, "structure": {"cell": {"a": 14.276, "b": 5.815, "c": 5.083}, "sites": [["Co", "4c", 0, 0.1577, 0.25], ["Nb", "8d", 0.1603, 0.3203, 0.7503], ["O", "8d", 0.079, 0.1213, 0.9065], ["O", "8d", 0.0969, 0.3946, 0.4272], ["O", "8d", 0.2448, 0.3728, 0.0798]], "relaxed_in": "PBE+U (U = 3.32 eV on Co)", "starting_structure": "a measured one from the Crystallography Open Database"}, "notes_on_the_results": {"notes": ["Electronic permittivity ε∞, with the ions held: 5.66 along a, 5.45 along b and 6.14 along c, with a mean of 5.75. Well below the gap and above the vibrations, the mean gives a refractive index of 2.398, and the birefringence is 0.143.", "Born charges in e, as means over directions: Co +2.84 (principal values +2.49, +2.51 and +3.51), Nb +6.21 (principal values +5.20, +6.11 and +7.32), O1 −2.29 (principal values −4.32, −1.46 and −1.08), O2 −2.60 (principal values −4.26, −2.46 and −1.09), O3 −2.73 (principal values −4.81, −2.47 and −0.93).", "Static permittivity, with the ions free and the cell held: 21.6 along a, 24.6 along b and 38.0 along c, with a mean of 28.1. Of the 22.4 that the ions add to the mean, 7.50 comes from the vibration at 210 cm⁻¹ (kinetic energy 76% O and 16% Nb), 2.90 from that at 217 cm⁻¹ (66% O and 28% Co) and 2.10 from that at 162 cm⁻¹ (49% Co, 30% Nb and 21% O). The lowest vibration that adds 0.1 or more is at 116 cm⁻¹ (77% Nb and 18% Co), and adds 0.83. The polar vibrations' mean frequency, weighted by what each adds and taken over inverse squares, is 210 cm⁻¹.", "Optical vibrations at Γ, without the longitudinal shift, run from 66 to 840 cm⁻¹, and number 105. The lowest one's kinetic energy is 75% Nb and 24% O, and the highest one's 87% O and 13% Nb. With the field that a long polar wave brings, the polar vibrations reach 838 cm⁻¹ at most, so the highest frequency is still the 840 of one that isn't polar."]}, "run_times": {"this_calculation": ["Our DFT code, PBE+U DFPT Γ-point phonons, permittivity and Born charges with their ground state (36 atoms, 40 k-points, 160-point k-mesh for the field's response in a reduced basis, spin-polarised): 59 min on 16 vCPUs (AMD EPYC)."]}}